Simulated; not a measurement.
{"formula": "SrBi3", "space_group": "Pm-3m", "property": "surface energy and work function", "of": {"face": "(1 1 0)", "termination": "half a plane of Bi, with SrBi at 1.77 Å beneath it as cut"}, "method": {"name": "r²SCAN+rVV10 on a slab", "program": "dft", "known_error": "In our r²SCAN tests, work functions were 0.2 eV too low on average and up to 0.7 (37 faces of 16 crystals), and five elements' mean surface energies within 21% of measurement; compounds' are untested."}, "notes": ["The surface stress is rough: in our test on one face of a metal, it went from 0.8 to 1.9 N/m with the mesh and the thickness.", "The cut leaves half of one plane on each side, and a face that ends in a whole plane can have very different values.", "The cut breaks 16.8 Bi–Bi (3.55 Å) and 16.8 Sr–Bi (3.55 Å) bonds per nm², for the two new faces together.", "The slab is bare and stoichiometric. A learned potential (PET-OMat) chose its cut and starting positions, from which r²SCAN+rVV10 relaxed it. A reconstruction may have been missed, and no other thickness was tried.", "The values leave out spin–orbit coupling."], "structure": {"cell": {"a": 5.019}, "sites": [["Sr", "1a", 0, 0, 0], ["Bi", "3c", 0, 0.5, 0.5]], "relaxed_in": "r²SCAN+rVV10", "starting_structure": "a calculated one from the Materials Project", "slab": {"atoms": 32, "thickness_A": 14.2, "surface_cell": {"a": 7.1, "b": 10.04, "gamma": 90.0}}}, "values": {"surface_energy_J_per_m2": 0.61, "work_function_eV": 3.96, "tensile_surface_stress_averaged_over_directions_N_per_m": 0.5, "outer_atoms_move_out_from_slab_middle_A": {"Bi": -0.25}}, "ground_state": {"method": "r²SCAN+rVV10", "program": "dft", "energy_above_hull_meV_per_atom": 35, "magnetic_order": "none"}, "notes_on_the_results": {"notes": ["Another cut of this face gives 0.62 J/m², as the mean of its two sides.", "Another cut of this face gives 0.64 J/m²."]}, "run_times": {"this_property": ["The learned potential PET-OMat, first guess at the structure, which DFT may not use (4 atoms): 12 s on 4 vCPUs (AMD EPYC).", "The learned potential PET-OMat, screening and relaxations of candidate slabs, 3 runs (at most 112 atoms): from 21 s (1 face) to 64 s (9 faces) on 16 vCPUs, summing to 2.2 min.", "r²SCAN+rVV10 relaxation in a fixed cell, 6 runs (cell with vacuum): from 14 s (20 atoms, 36 k-points, 4 steps) to 89 s (32 atoms, 24 k-points, 7 steps) on 16 vCPUs (AMD EPYC), summing to 4.1 min.", "r²SCAN+rVV10 single point, 8 runs: from 9 s (8 atoms, 832 k-points) to 79 s (32 atoms, 48 k-points, cell with vacuum) on 16 vCPUs (AMD EPYC), summing to 5.1 min.", "r²SCAN+rVV10 single point, 3 runs (4 atoms): from 16 s (1,573 k-points) to 37 s (1,672 k-points) on 4 vCPUs (AMD EPYC), summing to 88 s.", "Together these used 3.1 vCPU-hours.", "These runs were for 6 cuts of its faces together."]}}